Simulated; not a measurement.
{"series": "A metal's adatom takes a ligand from the terrace and desorbs (the metal and its face: W on W(110); the element that it takes: F; the atoms of that element that it already has: 5; its other ligands, which are O atoms: 0)", "what_changes": "the atoms of that element on the cell's terrace", "about": "These values are gathered from the members' own records, and the series may have further members that aren't given here. A pair of members is compared in the methods that have both. The methods disagree on it if two put it in opposite orders, each by more than any stated margin, and it's otherwise too close to tell if one is within that margin. Signs are counted likewise. A percentage is null where the mean size is within the margin. Agreement between methods doesn't show that they're right.", "quantities": [{"quantity": "the barrier to the ligand's uptake, from the lowest earlier minimum, in eV", "methods_and_checks": ["Plane-wave PAW DFT on slabs in the DFT code, with no zero-point terms. A learned potential proposed the structures, r²SCAN+rVV10 converged them, and any other method is a single point on those. This sort of step hasn't been checked against measurements. In a related check of 14 measured bonds of H, O, Cl and I atoms to metals, r²SCAN+rVV10 overbound by a mean 12% (28% in the four with a halogen), where RPBE erred by 5%. RPBE has no dispersion term, so can put a state that dispersion binds, as it does a large adsorbed molecule, far too high. The methods' agreement is therefore also counted without it. Each member's path starts from just one arrangement. So a difference of several tenths of an eV, or as much as a barrier itself, may only reflect the side from which the ligand comes, or a missed path."], "members": [{"member": "1", "note": "Its own record lists a doubt. Its saddle is very loose, or another motion's. The barrier counts from before a move of 2.3 Å to the path's start, whose own saddle wasn't located. ", "r²SCAN+rVV10": 1.99, "rev-vdW-DF2": 1.9, "RPBE": 1.71}, {"member": "4", "note": "No path was found."}, {"member": "9", "note": "The barrier counts from before a move of 1.3 Å to the path's start, whose own saddle wasn't located. Its path ends 0.19 eV above the lowest adsorbed product found. ", "r²SCAN+rVV10": 1.61, "rev-vdW-DF2": 1.54, "RPBE": 1.67}], "agreement": {"margin": 0.03, "all methods but RPBE": {"on_each_member's_sign": {"agree": 2, "disagree": 0}, "on_each_pair's_order": {"agree": 1, "disagree": 0}}, "all methods": {"on_each_member's_sign": {"agree": 2, "disagree": 0}, "on_each_pair's_order": {"agree": 1, "disagree": 0}}, "rev-vdW-DF2 against r²SCAN+rVV10": {"on_each_member's_sign": {"agree": 2, "disagree": 0}, "on_each_pair's_order": {"agree": 1, "disagree": 0}, "mean_difference": -0.08, "mean_absolute_difference_as_percent_of_the_mean_size": 4.4, "mean_absolute_difference_in_changes_between_members_as_percent_of_their_mean_size": 5.3}, "RPBE against r²SCAN+rVV10": {"on_each_member's_sign": {"agree": 2, "disagree": 0}, "on_each_pair's_order": {"agree": 1, "disagree": 0}, "mean_difference": -0.11, "mean_absolute_difference_as_percent_of_the_mean_size": 9.4, "mean_absolute_difference_in_changes_between_members_as_percent_of_their_mean_size": 89.5}}}, {"quantity": "the reaction energy of the ligand's uptake, to the lowest adsorbed product found, in eV", "methods_and_checks": ["Plane-wave PAW DFT on slabs in the DFT code, with no zero-point terms. A learned potential proposed the structures, r²SCAN+rVV10 converged them, and any other method is a single point on those. This sort of step hasn't been checked against measurements. In a related check of 14 measured bonds of H, O, Cl and I atoms to metals, r²SCAN+rVV10 overbound by a mean 12% (28% in the four with a halogen), where RPBE erred by 5%. RPBE has no dispersion term, so can put a state that dispersion binds, as it does a large adsorbed molecule, far too high. The methods' agreement is therefore also counted without it."], "members": [{"member": "1", "note": "Its own record lists a doubt.", "r²SCAN+rVV10": 1.6, "rev-vdW-DF2": 1.45, "RPBE": 1.21}, {"member": "4", "r²SCAN+rVV10": 1.56, "rev-vdW-DF2": 1.46}, {"member": "9", "r²SCAN+rVV10": 1.34, "rev-vdW-DF2": 1.3, "RPBE": 1.45}]}, {"quantity": "the desorption energy of the lowest adsorbed product found, in eV", "methods_and_checks": ["Plane-wave PAW DFT on slabs in the DFT code, with no zero-point terms. A learned potential proposed the structures, r²SCAN+rVV10 converged them, and any other method is a single point on those. This sort of step hasn't been checked against measurements. In a related check of 14 measured bonds of H, O, Cl and I atoms to metals, r²SCAN+rVV10 overbound by a mean 12% (28% in the four with a halogen), where RPBE erred by 5%. RPBE has no dispersion term, so can put a state that dispersion binds, as it does a large adsorbed molecule, far too high. The methods' agreement is therefore also counted without it."], "members": [{"member": "1", "note": "Its own record lists a doubt.", "r²SCAN+rVV10": 2.09, "rev-vdW-DF2": 1.58, "RPBE": 0.27}, {"member": "4", "r²SCAN+rVV10": 2.34, "rev-vdW-DF2": 1.64, "RPBE": 0.07}, {"member": "9", "r²SCAN+rVV10": 2.22, "rev-vdW-DF2": 1.25, "RPBE": -0.69}], "agreement": {"margin": 0.03, "all methods but RPBE": {"on_each_member's_sign": {"agree": 3, "disagree": 0}, "on_each_pair's_order": {"agree": 2, "disagree": 1}}, "all methods": {"on_each_member's_sign": {"agree": 2, "disagree": 1}, "on_each_pair's_order": {"agree": 1, "disagree": 2}}, "rev-vdW-DF2 against r²SCAN+rVV10": {"on_each_member's_sign": {"agree": 3, "disagree": 0}, "on_each_pair's_order": {"agree": 2, "disagree": 1}, "mean_difference": -0.727, "mean_absolute_difference_as_percent_of_the_mean_size": 32.8, "mean_absolute_difference_in_changes_between_members_as_percent_of_their_mean_size": 184.0}, "RPBE against r²SCAN+rVV10": {"on_each_member's_sign": {"agree": 2, "disagree": 1}, "on_each_pair's_order": {"agree": 1, "disagree": 2}, "mean_difference": -2.33, "mean_absolute_difference_as_percent_of_the_mean_size": 105.3, "mean_absolute_difference_in_changes_between_members_as_percent_of_their_mean_size": 436.0}}}, {"quantity": "the reaction energy, to the product in the gas, in eV", "methods_and_checks": ["Plane-wave PAW DFT on slabs in the DFT code, with no zero-point terms. A learned potential proposed the structures, r²SCAN+rVV10 converged them, and any other method is a single point on those. This sort of step hasn't been checked against measurements. In a related check of 14 measured bonds of H, O, Cl and I atoms to metals, r²SCAN+rVV10 overbound by a mean 12% (28% in the four with a halogen), where RPBE erred by 5%. RPBE has no dispersion term, so can put a state that dispersion binds, as it does a large adsorbed molecule, far too high. The methods' agreement is therefore also counted without it."], "members": [{"member": "1", "note": "Its own record lists a doubt.", "r²SCAN+rVV10": 3.69, "rev-vdW-DF2": 3.03, "RPBE": 1.48}, {"member": "4", "r²SCAN+rVV10": 3.9, "rev-vdW-DF2": 3.1, "RPBE": 1.47}, {"member": "9", "r²SCAN+rVV10": 3.55, "rev-vdW-DF2": 2.55, "RPBE": 0.76}], "agreement": {"margin": 0.03, "all methods but RPBE": {"on_each_member's_sign": {"agree": 3, "disagree": 0}, "on_each_pair's_order": {"agree": 3, "disagree": 0}}, "all methods": {"on_each_member's_sign": {"agree": 3, "disagree": 0}, "on_each_pair's_order": {"agree": 2, "disagree": 0, "too_close_to_tell": 1}}, "rev-vdW-DF2 against r²SCAN+rVV10": {"on_each_member's_sign": {"agree": 3, "disagree": 0}, "on_each_pair's_order": {"agree": 3, "disagree": 0}, "mean_difference": -0.82, "mean_absolute_difference_as_percent_of_the_mean_size": 22.1, "mean_absolute_difference_in_changes_between_members_as_percent_of_their_mean_size": 97.1}, "RPBE against r²SCAN+rVV10": {"on_each_member's_sign": {"agree": 3, "disagree": 0}, "on_each_pair's_order": {"agree": 2, "disagree": 0, "too_close_to_tell": 1}, "mean_difference": -2.48, "mean_absolute_difference_as_percent_of_the_mean_size": 66.7, "mean_absolute_difference_in_changes_between_members_as_percent_of_their_mean_size": 165.7}}}]}